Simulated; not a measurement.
{"material": "amorphous Al₀.₇Zr₀.₃O₁.₆₅ on GaN", "family": "amorphous insulators on GaN and silicon carbide", "design": {"channel": "GaN", "host": "Al", "guest": "Zr", "share": 0.3, "nitrogen": 0}, "what": "one periodic stack of amorphous Al₀.₇Zr₀.₃O₁.₆₅ and GaN(0001), with two interfaces", "formula": "Al32Ga120Zr14H18N120O85", "method": "Quenched from the melt with the learned potential PET-MAD, and partly relaxed in r²SCAN with the channel's inner planes held. The barriers use this stack's line-up, HSE06 edges for the channel, and dielectric-dependent PBE0 edges for the vibrating glass. The channel is two mirrored halves, whose backs are capped with hydrogen and face each other across a gap.", "check_against_measurements": {"summary": "Barriers for holes were compared with 18 photoemission values from three groups, mostly of simple oxides on GaN. A change of insulator within one group's values was 0.63 eV off, against 1.03 eV for predicting no change, but among the metal oxides alone it was hardly better than predicting no change. Barriers for electrons failed the same check (1.6 eV off, no better than no change), and oxynitrides, the interface's own dipole and the other properties are unchecked.", "properties": {"barrier for holes": {"bar": "missed, with an error in a change of 0.63 eV, where 0.5 was allowed and predicting no change gives 1.03", "least_change_taken_as_resolved": "0.65 eV"}}, "failed": {"barrier for electrons": "an error in a change of 1.63 eV, against a bar of 0.50 and 1.60 for predicting no change"}}, "caveats": ["The hybrid's gaps of these glasses can miss those of real films by about 2 eV either way. Silica's is 9.9 eV against a measured 8.9 (Afanas'ev and Stesmans, 2000), and MgO's barriers on GaN are 2.3 eV for holes and 0.1 for electrons, against a measured 1.2 and 2.8 (Supardan and colleagues, 2019)."], "caution": "Some of these results are doubtful; see the notes after them.", "against_photoemission": "This very pair wasn't compared. In the check's Al₂O₃ on GaN, the insulator's conduction edge over the channel's valence edge is 0.13 eV above the median of 3 series of measurements (whose values span 0.8 eV), and the barrier for holes is within 0.1 eV of the median of 2 series of measurements (whose values span 0.8 eV). This design may miss by another amount.", "quench_ps": 13.8, "barriers_ev": {"electrons": 2.2, "holes": 1.513}, "r2scan_gap_at_one_k_point_ev": 1.88, "largest_force_left_ev_angstrom": 0.25, "structure_from_learned_potential": {"lattice_angstrom": [[9.567, 5.524, 0.0], [-9.567, 5.524, 0.0], [0.0, 0.0, 45.262]], "sites_fractional": [["Ga", 0.9922, 0.5009, 0.6181], ["Ga", 0.1579, 0.8287, 0.6207], ["Ga", 0.9975, 0.9997, 0.6165], ["Ga", 0.1652, 0.3333, 0.6176], ["Ga", 0.3275, 0.6673, 0.6191], ["Ga", 0.3314, 0.1667, 0.6194], ["Ga", 0.4973, 0.5011, 0.6185], ["Ga", 0.658, 0.8321, 0.6192], ["Ga", 0.4957, 0.9964, 0.6218], ["Ga", 0.6633, 0.329, 0.6201], ["Ga", 0.824, 0.6674, 0.6194], ["Ga", 0.8332, 0.1666, 0.6197], ["N", 0.1603, 0.6657, 0.605], ["N", 0.3285, 0.9974, 0.6074], ["N", 0.1665, 0.1663, 0.6043], ["N", 0.3302, 0.5011, 0.6054], ["N", 0.493, 0.8342, 0.6049], ["N", 0.4987, 0.3335, 0.6057], ["N", 0.6592, 0.6667, 0.6045], ["N", 0.828, 0.9982, 0.6056], ["N", 0.6638, 0.1617, 0.6061], ["N", 0.8234, 0.4994, 0.6055], ["N", 0.9949, 0.8313, 0.6048], ["N", 0.9983, 0.3347, 0.6053], ["Ga", 0.1661, 0.6669, 0.5623], ["Ga", 0.3329, 0.9992, 0.5633], ["Ga", 0.1673, 0.1666, 0.5616], ["Ga", 0.3333, 0.5008, 0.5622], ["Ga", 0.4991, 0.834, 0.5624], ["Ga", 0.5004, 0.3335, 0.5625], ["Ga", 0.666, 0.6669, 0.562], ["Ga", 0.832, 0.9996, 0.5623], ["Ga", 0.666, 0.1654, 0.5628], ["Ga", 0.8315, 0.5, 0.5624], ["Ga", 0.9997, 0.8325, 0.5621], ["Ga", 0.9997, 0.3335, 0.5621], ["N", 0.0, 0.5, 0.5484], ["N", 0.1667, 0.8333, 0.5484], ["N", 0.0, 0.0, 0.5484], ["N", 0.1667, 0.3333, 0.5484], ["N", 0.3333, 0.6667, 0.5484], ["N", 0.3333, 0.1667, 0.5484], ["N", 0.5, 0.5, 0.5484], ["N", 0.6667, 0.8333, 0.5484], ["N", 0.5, 0.0, 0.5484], ["N", 0.6667, 0.3333, 0.5484], ["N", 0.8333, 0.6667, 0.5484], ["N", 0.8333, 0.1667, 0.5484], ["Ga", 0.0, 0.5, 0.5051], ["Ga", 0.1667, 0.8333, 0.5051], ["Ga", 0.0, 0.0, 0.5051], ["Ga", 0.1667, 0.3333, 0.5051], ["Ga", 0.3333, 0.6667, 0.5051], ["Ga", 0.3333, 0.1667, 0.5051], ["Ga", 0.5, 0.5, 0.5051], ["Ga", 0.6667, 0.8333, 0.5051], ["Ga", 0.5, 0.0, 0.5051], ["Ga", 0.6667, 0.3333, 0.5051], ["Ga", 0.8333, 0.6667, 0.5051], ["Ga", 0.8333, 0.1667, 0.5051], ["N", 0.1667, 0.6667, 0.491], ["N", 0.3333, 1.0, 0.491], ["N", 0.1667, 0.1667, 0.491], ["N", 0.3333, 0.5, 0.491], ["N", 0.5, 0.8333, 0.491], ["N", 0.5, 0.3333, 0.491], ["N", 0.6667, 0.6667, 0.491], ["N", 0.8333, 1.0, 0.491], ["N", 0.6667, 0.1667, 0.491], ["N", 0.8333, 0.5, 0.491], ["N", 0.0, 0.8333, 0.491], ["N", 1.0, 0.3333, 0.491], ["Ga", 0.1667, 0.6667, 0.4477], ["Ga", 0.3333, 1.0, 0.4477], ["Ga", 0.1667, 0.1667, 0.4477], ["Ga", 0.3333, 0.5, 0.4477], ["Ga", 0.5, 0.8333, 0.4477], ["Ga", 0.5, 0.3333, 0.4477], ["Ga", 0.6667, 0.6667, 0.4477], ["Ga", 0.8333, 1.0, 0.4477], ["Ga", 0.6667, 0.1667, 0.4477], ["Ga", 0.8333, 0.5, 0.4477], ["Ga", 0.0, 0.8333, 0.4477], ["Ga", 1.0, 0.3333, 0.4477], ["N", 0.0, 0.5, 0.4336], ["N", 0.1667, 0.8333, 0.4336], ["N", 0.0, 0.0, 0.4336], ["N", 0.1667, 0.3333, 0.4336], ["N", 0.3333, 0.6667, 0.4336], ["N", 0.3333, 0.1667, 0.4336], ["N", 0.5, 0.5, 0.4336], ["N", 0.6667, 0.8333, 0.4336], ["N", 0.5, 0.0, 0.4336], ["N", 0.6667, 0.3333, 0.4336], ["N", 0.8333, 0.6667, 0.4336], ["N", 0.8333, 0.1667, 0.4336], ["Ga", 0.0, 0.5, 0.3904], ["Ga", 0.1667, 0.8333, 0.3904], ["Ga", 0.0, 0.0, 0.3904], ["Ga", 0.1667, 0.3333, 0.3904], ["Ga", 0.3333, 0.6667, 0.3904], ["Ga", 0.3333, 0.1667, 0.3904], ["Ga", 0.5, 0.5, 0.3904], ["Ga", 0.6667, 0.8333, 0.3904], ["Ga", 0.5, 0.0, 0.3904], ["Ga", 0.6667, 0.3333, 0.3904], ["Ga", 0.8333, 0.6667, 0.3904], ["Ga", 0.8333, 0.1667, 0.3904], ["N", 0.1667, 0.6667, 0.3762], ["N", 0.3333, 1.0, 0.3762], ["N", 0.1667, 0.1667, 0.3762], ["N", 0.3333, 0.5, 0.3762], ["N", 0.5, 0.8333, 0.3762], ["N", 0.5, 0.3333, 0.3762], ["N", 0.6667, 0.6667, 0.3762], ["N", 0.8333, 1.0, 0.3762], ["N", 0.6667, 0.1667, 0.3762], ["N", 0.8333, 0.5, 0.3762], ["N", 0.0, 0.8333, 0.3762], ["N", 1.0, 0.3333, 0.3762], ["H", 0.3333, 1.0, 0.3537], ["H", 0.1667, 0.1667, 0.3537], ["H", 0.3333, 0.5, 0.3537], ["H", 0.5, 0.8333, 0.3537], ["H", 0.6667, 0.6667, 0.3537], ["H", 0.6667, 0.1667, 0.3537], ["H", 0.8333, 0.5, 0.3537], ["H", 0.0, 0.8333, 0.3537], ["H", 1.0, 0.3333, 0.3537], ["Ga", 0.0006, 0.4969, 0.0024], ["Ga", 0.1701, 0.8326, 0.9988], ["Ga", 0.009, 0.003, 0.0005], ["Ga", 0.1723, 0.3304, 0.0], ["Ga", 0.3412, 0.6703, 0.9968], ["Ga", 0.3416, 0.1672, 0.9998], ["Ga", 0.5028, 0.5012, 0.9989], ["Ga", 0.6755, 0.8358, 0.9996], ["Ga", 0.5107, 0.0023, 0.9982], ["Ga", 0.6724, 0.3343, 0.0017], ["Ga", 0.8397, 0.671, 0.0001], ["Ga", 0.8347, 0.1626, 0.0028], ["N", 0.1729, 0.6656, 0.013], ["N", 0.34, 0.9978, 0.0125], ["N", 0.1754, 0.1662, 0.0149], ["N", 0.336, 0.5028, 0.013], ["N", 0.5063, 0.834, 0.0128], ["N", 0.5051, 0.3372, 0.0142], ["N", 0.6698, 0.6668, 0.0132], ["N", 0.8397, 0.999, 0.0152], ["N", 0.6695, 0.1649, 0.0158], ["N", 0.836, 0.5037, 0.0155], ["N", 0.0074, 0.8361, 0.0146], ["N", 0.0045, 0.3309, 0.0143], ["Ga", 0.1686, 0.6672, 0.0567], ["Ga", 0.3343, 0.9996, 0.0565], ["Ga", 0.1678, 0.1663, 0.0575], ["Ga", 0.3337, 0.501, 0.0566], ["Ga", 0.5006, 0.8335, 0.0565], ["Ga", 0.5004, 0.3341, 0.0572], ["Ga", 0.667, 0.6665, 0.0569], ["Ga", 0.8341, 0.9993, 0.0578], ["Ga", 0.6662, 0.1658, 0.0581], ["Ga", 0.8332, 0.5008, 0.0579], ["Ga", 0.0013, 0.8338, 0.0573], ["Ga", 0.0009, 0.3329, 0.0576], ["N", 0.0, 0.5, 0.0715], ["N", 0.1667, 0.8333, 0.0715], ["N", 0.0, 0.0, 0.0715], ["N", 0.1667, 0.3333, 0.0715], ["N", 0.3333, 0.6667, 0.0715], ["N", 0.3333, 0.1667, 0.0715], ["N", 0.5, 0.5, 0.0715], ["N", 0.6667, 0.8333, 0.0715], ["N", 0.5, 0.0, 0.0715], ["N", 0.6667, 0.3333, 0.0715], ["N", 0.8333, 0.6667, 0.0715], ["N", 0.8333, 0.1667, 0.0715], ["Ga", 0.0, 0.5, 0.1148], ["Ga", 0.1667, 0.8333, 0.1148], ["Ga", 0.0, 0.0, 0.1148], ["Ga", 0.1667, 0.3333, 0.1148], ["Ga", 0.3333, 0.6667, 0.1148], ["Ga", 0.3333, 0.1667, 0.1148], ["Ga", 0.5, 0.5, 0.1148], ["Ga", 0.6667, 0.8333, 0.1148], ["Ga", 0.5, 0.0, 0.1148], ["Ga", 0.6667, 0.3333, 0.1148], ["Ga", 0.8333, 0.6667, 0.1148], ["Ga", 0.8333, 0.1667, 0.1148], ["N", 0.1667, 0.6667, 0.1289], ["N", 0.3333, 1.0, 0.1289], ["N", 0.1667, 0.1667, 0.1289], ["N", 0.3333, 0.5, 0.1289], ["N", 0.5, 0.8333, 0.1289], ["N", 0.5, 0.3333, 0.1289], ["N", 0.6667, 0.6667, 0.1289], ["N", 0.8333, 1.0, 0.1289], ["N", 0.6667, 0.1667, 0.1289], ["N", 0.8333, 0.5, 0.1289], ["N", 0.0, 0.8333, 0.1289], ["N", 1.0, 0.3333, 0.1289], ["Ga", 0.1667, 0.6667, 0.1721], ["Ga", 0.3333, 1.0, 0.1721], ["Ga", 0.1667, 0.1667, 0.1721], ["Ga", 0.3333, 0.5, 0.1721], ["Ga", 0.5, 0.8333, 0.1721], ["Ga", 0.5, 0.3333, 0.1721], ["Ga", 0.6667, 0.6667, 0.1721], ["Ga", 0.8333, 1.0, 0.1721], ["Ga", 0.6667, 0.1667, 0.1721], ["Ga", 0.8333, 0.5, 0.1721], ["Ga", 0.0, 0.8333, 0.1721], ["Ga", 1.0, 0.3333, 0.1721], ["N", 0.0, 0.5, 0.1863], ["N", 0.1667, 0.8333, 0.1863], ["N", 0.0, 0.0, 0.1863], ["N", 0.1667, 0.3333, 0.1863], ["N", 0.3333, 0.6667, 0.1863], ["N", 0.3333, 0.1667, 0.1863], ["N", 0.5, 0.5, 0.1863], ["N", 0.6667, 0.8333, 0.1863], ["N", 0.5, 0.0, 0.1863], ["N", 0.6667, 0.3333, 0.1863], ["N", 0.8333, 0.6667, 0.1863], ["N", 0.8333, 0.1667, 0.1863], ["Ga", 0.0, 0.5, 0.2295], ["Ga", 0.1667, 0.8333, 0.2295], ["Ga", 0.0, 0.0, 0.2295], ["Ga", 0.1667, 0.3333, 0.2295], ["Ga", 0.3333, 0.6667, 0.2295], ["Ga", 0.3333, 0.1667, 0.2295], ["Ga", 0.5, 0.5, 0.2295], ["Ga", 0.6667, 0.8333, 0.2295], ["Ga", 0.5, 0.0, 0.2295], ["Ga", 0.6667, 0.3333, 0.2295], ["Ga", 0.8333, 0.6667, 0.2295], ["Ga", 0.8333, 0.1667, 0.2295], ["N", 0.1667, 0.6667, 0.2437], ["N", 0.3333, 1.0, 0.2437], ["N", 0.1667, 0.1667, 0.2437], ["N", 0.3333, 0.5, 0.2437], ["N", 0.5, 0.8333, 0.2437], ["N", 0.5, 0.3333, 0.2437], ["N", 0.6667, 0.6667, 0.2437], ["N", 0.8333, 1.0, 0.2437], ["N", 0.6667, 0.1667, 0.2437], ["N", 0.8333, 0.5, 0.2437], ["N", 0.0, 0.8333, 0.2437], ["N", 1.0, 0.3333, 0.2437], ["H", 0.3333, 1.0, 0.2662], ["H", 0.1667, 0.1667, 0.2662], ["H", 0.3333, 0.5, 0.2662], ["H", 0.5, 0.8333, 0.2662], ["H", 0.6667, 0.6667, 0.2662], ["H", 0.6667, 0.1667, 0.2662], ["H", 0.8333, 0.5, 0.2662], ["H", 0.0, 0.8333, 0.2662], ["H", 1.0, 0.3333, 0.2662], ["O", 0.3218, 0.7997, 0.7083], ["O", 0.9545, 0.8303, 0.8109], ["O", 0.6787, 0.6316, 0.7104], ["O", 0.2031, 0.8171, 0.7709], ["Al", 0.8652, 0.8582, 0.9402], ["O", 0.0121, 0.6653, 0.7144], ["O", 0.3006, 0.0976, 0.8089], ["O", 0.3032, 0.3338, 0.7119], ["O", 0.0174, 0.092, 0.8227], ["O", 0.3382, 0.4907, 0.9106], ["O", 0.8705, 0.7045, 0.9596], ["Zr", 0.9723, 0.8401, 0.866], ["Al", 0.036, 0.6297, 0.8894], ["O", 0.9852, 0.3042, 0.9225], ["Al", 0.938, 0.1995, 0.8292], ["O", 0.5123, 0.7165, 0.7061], ["Al", 0.8455, 0.3148, 0.9444], ["Zr", 0.1296, 0.6401, 0.6883], ["O", 0.5557, 0.0794, 0.7846], ["Al", 0.529, 0.1797, 0.9393], ["O", 0.713, 0.8063, 0.7918], ["Al", 0.6115, 0.6688, 0.679], ["O", 0.9693, 0.6589, 0.8536], ["O", 0.0542, 0.4967, 0.871], ["Al", 0.6175, 0.6901, 0.8728], ["O", 0.4883, 0.2244, 0.7133], ["O", 0.5358, 0.0939, 0.8562], ["O", 0.0134, 0.1495, 0.712], ["O", 0.8799, 0.5531, 0.9125], ["O", 0.1933, 0.3092, 0.7707], ["O", 0.1079, 0.804, 0.6606], ["O", 0.8272, 0.1546, 0.9613], ["O", 0.0073, 0.009, 0.658], ["O", 0.8688, 0.0178, 0.918], ["O", 0.3674, 0.7928, 0.8839], ["O", 0.6804, 0.3026, 0.9626], ["O", 0.915, 0.3011, 0.7557], ["Al", 0.467, 0.6286, 0.934], ["Zr", 0.1611, 0.9663, 0.7802], ["Zr", 0.3103, 0.8143, 0.9255], ["O", 0.152, 0.8209, 0.8892], ["Al", 0.6936, 0.0003, 0.9398], ["O", 0.1324, 0.6244, 0.9208], ["O", 0.9413, 0.8507, 0.7093], ["Al", 0.71, 0.4182, 0.9035], ["O", 0.2066, 0.5543, 0.7448], ["O", 0.538, 0.0114, 0.9563], ["O", 0.7024, 0.1803, 0.7191], ["O", 0.1784, 0.3019, 0.6581], ["Al", 0.4745, 0.0886, 0.8176], ["Zr", 0.3473, 0.3189, 0.9322], ["O", 0.3809, 0.7044, 0.9544], ["O", 0.002, 0.01, 0.9598], ["O", 0.9921, 0.9895, 0.7669], ["O", 0.1748, 0.2939, 0.9606], ["Zr", 0.6328, 0.7349, 0.745], ["Al", 0.8693, 0.389, 0.7817], ["Al", 0.4553, 0.8105, 0.6814], ["Al", 0.9907, 0.6426, 0.9451], ["Al", 0.3589, 0.4195, 0.7826], ["Al", 0.975, 0.8425, 0.6725], ["Al", 0.588, 0.3876, 0.7901], ["O", 0.5941, 0.7265, 0.9085], ["O", 0.7184, 0.2563, 0.9146], ["O", 0.3795, 0.1833, 0.9596], ["Al", 0.3555, 0.2389, 0.7343], ["O", 0.3682, 0.1983, 0.6607], ["O", 0.5364, 0.3361, 0.9178], ["O", 0.8781, 0.1873, 0.6603], ["O", 0.6071, 0.8083, 0.6583], ["Al", 0.8425, 0.6424, 0.7208], ["O", 0.4823, 0.9917, 0.6644], ["O", 0.1174, 0.3082, 0.8529], ["O", 0.5155, 0.7097, 0.8419], ["O", 0.1622, 0.2191, 0.9086], ["O", 0.9297, 0.564, 0.7931], ["Al", 0.3816, 0.7675, 0.8455], ["Al", 0.9442, 0.9847, 0.7304], ["Al", 0.7829, 0.9925, 0.8836], ["O", 0.7034, 0.3567, 0.768], ["O", 0.3842, 0.3928, 0.8193], ["Al", 0.6537, 0.3035, 0.7312], ["O", 0.1555, 0.7984, 0.9583], ["Zr", 0.6941, 0.0583, 0.7619], ["O", 0.7039, 0.856, 0.9584], ["O", 0.2475, 0.6357, 0.8232], ["O", 0.6493, 0.0086, 0.9014], ["O", 0.9369, 0.3519, 0.8143], ["Al", 0.6886, 0.1755, 0.878], ["O", 0.0478, 0.4203, 0.699], ["O", 0.8227, 0.1422, 0.8606], ["O", 0.6156, 0.5328, 0.8677], ["O", 0.4679, 0.6011, 0.777], ["O", 0.1513, 0.0163, 0.8603], ["O", 0.9162, 0.8148, 0.9067], ["Zr", 0.1001, 0.3469, 0.738], ["O", 0.3109, 0.6847, 0.6589], ["Zr", 0.1405, 0.397, 0.8941], ["O", 0.3974, 0.0351, 0.9142], ["Al", 0.022, 0.1635, 0.9377], ["O", 0.461, 0.3559, 0.763], ["Al", 0.8857, 0.9545, 0.7994], ["O", 0.6673, 0.5579, 0.8062], ["O", 0.7068, 0.3532, 0.8678], ["Al", 0.0177, 0.1639, 0.6737], ["Zr", 0.8448, 0.3349, 0.6868], ["O", 0.5286, 0.8556, 0.7567], ["O", 0.9558, 0.4815, 0.9628], ["O", 0.768, 0.9395, 0.7359], ["O", 0.4778, 0.505, 0.958], ["Al", 0.5757, 0.66, 0.8097], ["Al", 0.8448, 0.6677, 0.7933], ["O", 0.8044, 0.6783, 0.7564], ["Zr", 0.3199, 0.7549, 0.7517], ["O", 0.658, 0.2814, 0.6601], ["Al", 0.5602, 0.3624, 0.8536], ["O", 0.4873, 0.5013, 0.6604], ["O", 0.7817, 0.8544, 0.8623], ["Zr", 0.0504, 0.5567, 0.8292], ["O", 0.3875, 0.2293, 0.8658], ["O", 0.5614, 0.2811, 0.8193], ["O", 0.8072, 0.7125, 0.6581], ["O", 0.9628, 0.5043, 0.6578], ["O", 0.8172, 0.0798, 0.7968], ["O", 0.2402, 0.0703, 0.7438], ["Al", 0.4951, 0.1563, 0.6774], ["O", 0.3528, 0.905, 0.8311], ["Al", 0.3428, 0.3423, 0.675], ["Zr", 0.2288, 0.2114, 0.8391], ["Zr", 0.3275, 0.0007, 0.8723], ["O", 0.7758, 0.4496, 0.7112]]}, "structure_after_r2scan": {"lattice_angstrom": [[9.567, 5.524, 0.0], [-9.567, 5.524, 0.0], [0.0, 0.0, 45.262]], "sites_fractional": [["Ga", 0.9922, 0.5031, 0.6188], ["Ga", 0.1578, 0.8312, 0.6211], ["Ga", 0.9976, 0.0018, 0.6172], ["Ga", 0.1658, 0.3352, 0.6186], ["Ga", 0.3277, 0.6698, 0.6197], ["Ga", 0.3319, 0.1688, 0.6203], ["Ga", 0.4977, 0.5032, 0.6194], ["Ga", 0.658, 0.8339, 0.6198], ["Ga", 0.4964, 0.9992, 0.6225], ["Ga", 0.6639, 0.3313, 0.6209], ["Ga", 0.8246, 0.6698, 0.6204], ["Ga", 0.8336, 0.1688, 0.6207], ["N", 0.1602, 0.6679, 0.6054], ["N", 0.3291, 0.9997, 0.6078], ["N", 0.167, 0.1683, 0.6049], ["N", 0.3305, 0.5031, 0.606], ["N", 0.4934, 0.8366, 0.6053], ["N", 0.499, 0.3354, 0.6063], ["N", 0.6596, 0.6685, 0.6051], ["N", 0.8284, 0.0005, 0.6061], ["N", 0.6646, 0.1643, 0.6067], ["N", 0.8235, 0.5014, 0.6059], ["N", 0.9947, 0.8335, 0.6051], ["N", 0.9989, 0.3367, 0.6059], ["Ga", 0.166, 0.6671, 0.5626], ["Ga", 0.333, 0.9996, 0.5635], ["Ga", 0.1675, 0.167, 0.562], ["Ga", 0.3333, 0.5009, 0.5625], ["Ga", 0.4991, 0.8343, 0.5626], ["Ga", 0.5005, 0.3339, 0.5628], ["Ga", 0.6661, 0.667, 0.5624], ["Ga", 0.832, 1.0, 0.5626], ["Ga", 0.6661, 0.1657, 0.5632], ["Ga", 0.8313, 0.5002, 0.5627], ["Ga", 0.9994, 0.8327, 0.5623], ["Ga", 0.9998, 0.3338, 0.5625], ["N", 0.0, 0.5, 0.5484], ["N", 0.1667, 0.8333, 0.5484], ["N", 0.0, 0.0, 0.5484], ["N", 0.1667, 0.3333, 0.5484], ["N", 0.3333, 0.6667, 0.5484], ["N", 0.3333, 0.1667, 0.5484], ["N", 0.5, 0.5, 0.5484], ["N", 0.6667, 0.8333, 0.5484], ["N", 0.5, 0.0, 0.5484], ["N", 0.6667, 0.3333, 0.5484], ["N", 0.8333, 0.6667, 0.5484], ["N", 0.8333, 0.1667, 0.5484], ["Ga", 0.0, 0.5, 0.5051], ["Ga", 0.1667, 0.8333, 0.5051], ["Ga", 0.0, 0.0, 0.5051], ["Ga", 0.1667, 0.3333, 0.5051], ["Ga", 0.3333, 0.6667, 0.5051], ["Ga", 0.3333, 0.1667, 0.5051], ["Ga", 0.5, 0.5, 0.5051], ["Ga", 0.6667, 0.8333, 0.5051], ["Ga", 0.5, 0.0, 0.5051], ["Ga", 0.6667, 0.3333, 0.5051], ["Ga", 0.8333, 0.6667, 0.5051], ["Ga", 0.8333, 0.1667, 0.5051], ["N", 0.1667, 0.6667, 0.491], ["N", 0.3333, 1.0, 0.491], ["N", 0.1667, 0.1667, 0.491], ["N", 0.3333, 0.5, 0.491], ["N", 0.5, 0.8333, 0.491], ["N", 0.5, 0.3333, 0.491], ["N", 0.6667, 0.6667, 0.491], ["N", 0.8333, 1.0, 0.491], ["N", 0.6667, 0.1667, 0.491], ["N", 0.8333, 0.5, 0.491], ["N", 0.0, 0.8333, 0.491], ["N", 1.0, 0.3333, 0.491], ["Ga", 0.1667, 0.6667, 0.4477], ["Ga", 0.3333, 1.0, 0.4477], ["Ga", 0.1667, 0.1667, 0.4477], ["Ga", 0.3333, 0.5, 0.4477], ["Ga", 0.5, 0.8333, 0.4477], ["Ga", 0.5, 0.3333, 0.4477], ["Ga", 0.6667, 0.6667, 0.4477], ["Ga", 0.8333, 1.0, 0.4477], ["Ga", 0.6667, 0.1667, 0.4477], ["Ga", 0.8333, 0.5, 0.4477], ["Ga", 0.0, 0.8333, 0.4477], ["Ga", 1.0, 0.3333, 0.4477], ["N", 0.0, 0.5, 0.4336], ["N", 0.1667, 0.8333, 0.4336], ["N", 0.0, 0.0, 0.4336], ["N", 0.1667, 0.3333, 0.4336], ["N", 0.3333, 0.6667, 0.4336], ["N", 0.3333, 0.1667, 0.4336], ["N", 0.5, 0.5, 0.4336], ["N", 0.6667, 0.8333, 0.4336], ["N", 0.5, 0.0, 0.4336], ["N", 0.6667, 0.3333, 0.4336], ["N", 0.8333, 0.6667, 0.4336], ["N", 0.8333, 0.1667, 0.4336], ["Ga", 0.0, 0.5, 0.3904], ["Ga", 0.1667, 0.8333, 0.3904], ["Ga", 0.0, 0.0, 0.3904], ["Ga", 0.1667, 0.3333, 0.3904], ["Ga", 0.3333, 0.6667, 0.3904], ["Ga", 0.3333, 0.1667, 0.3904], ["Ga", 0.5, 0.5, 0.3904], ["Ga", 0.6667, 0.8333, 0.3904], ["Ga", 0.5, 0.0, 0.3904], ["Ga", 0.6667, 0.3333, 0.3904], ["Ga", 0.8333, 0.6667, 0.3904], ["Ga", 0.8333, 0.1667, 0.3904], ["N", 0.1667, 0.6667, 0.3762], ["N", 0.3333, 1.0, 0.3762], ["N", 0.1667, 0.1667, 0.3762], ["N", 0.3333, 0.5, 0.3762], ["N", 0.5, 0.8333, 0.3762], ["N", 0.5, 0.3333, 0.3762], ["N", 0.6667, 0.6667, 0.3762], ["N", 0.8333, 1.0, 0.3762], ["N", 0.6667, 0.1667, 0.3762], ["N", 0.8333, 0.5, 0.3762], ["N", 0.0, 0.8333, 0.3762], ["N", 1.0, 0.3333, 0.3762], ["H", 0.3333, 1.0, 0.3537], ["H", 0.1667, 0.1667, 0.3537], ["H", 0.3333, 0.5, 0.3537], ["H", 0.5, 0.8333, 0.3537], ["H", 0.6667, 0.6667, 0.3537], ["H", 0.6667, 0.1667, 0.3537], ["H", 0.8333, 0.5, 0.3537], ["H", 0.0, 0.8333, 0.3537], ["H", 1.0, 0.3333, 0.3537], ["Ga", 0.0, 0.4961, 0.0027], ["Ga", 0.1716, 0.8325, 0.9985], ["Ga", 0.0067, 0.0022, 0.9983], ["Ga", 0.1722, 0.3285, 0.998], ["Ga", 0.3415, 0.6683, 0.997], ["Ga", 0.3416, 0.1663, 0.9987], ["Ga", 0.5014, 0.497, 0.9996], ["Ga", 0.6742, 0.8363, 0.9995], ["Ga", 0.5091, 0.0013, 0.9992], ["Ga", 0.673, 0.3334, 0.0015], ["Ga", 0.8389, 0.6717, 0.0001], ["Ga", 0.8354, 0.1619, 0.0029], ["N", 0.1731, 0.6649, 0.013], ["N", 0.3392, 0.9981, 0.0127], ["N", 0.1745, 0.1647, 0.0136], ["N", 0.3344, 0.4999, 0.0128], ["N", 0.5049, 0.8327, 0.0133], ["N", 0.5048, 0.3338, 0.0141], ["N", 0.6685, 0.6662, 0.0131], ["N", 0.84, 0.998, 0.0152], ["N", 0.6702, 0.1647, 0.016], ["N", 0.8354, 0.504, 0.0155], ["N", 0.0085, 0.8374, 0.0139], ["N", 0.0061, 0.3308, 0.014], ["Ga", 0.1686, 0.6673, 0.0566], ["Ga", 0.334, 0.9998, 0.0564], ["Ga", 0.1675, 0.166, 0.0566], ["Ga", 0.3328, 0.5002, 0.0564], ["Ga", 0.5005, 0.8332, 0.0566], ["Ga", 0.5003, 0.3334, 0.0571], ["Ga", 0.6668, 0.6665, 0.0567], ["Ga", 0.8344, 0.9992, 0.0576], ["Ga", 0.6664, 0.1659, 0.0581], ["Ga", 0.8329, 0.5008, 0.0579], ["Ga", 0.0016, 0.8347, 0.0568], ["Ga", 0.0015, 0.3329, 0.0573], ["N", 0.0, 0.5, 0.0715], ["N", 0.1667, 0.8333, 0.0715], ["N", 0.0, 0.0, 0.0715], ["N", 0.1667, 0.3333, 0.0715], ["N", 0.3333, 0.6667, 0.0715], ["N", 0.3333, 0.1667, 0.0715], ["N", 0.5, 0.5, 0.0715], ["N", 0.6667, 0.8333, 0.0715], ["N", 0.5, 0.0, 0.0715], ["N", 0.6667, 0.3333, 0.0715], ["N", 0.8333, 0.6667, 0.0715], ["N", 0.8333, 0.1667, 0.0715], ["Ga", 0.0, 0.5, 0.1148], ["Ga", 0.1667, 0.8333, 0.1148], ["Ga", 0.0, 0.0, 0.1148], ["Ga", 0.1667, 0.3333, 0.1148], ["Ga", 0.3333, 0.6667, 0.1148], ["Ga", 0.3333, 0.1667, 0.1148], ["Ga", 0.5, 0.5, 0.1148], ["Ga", 0.6667, 0.8333, 0.1148], ["Ga", 0.5, 0.0, 0.1148], ["Ga", 0.6667, 0.3333, 0.1148], ["Ga", 0.8333, 0.6667, 0.1148], ["Ga", 0.8333, 0.1667, 0.1148], ["N", 0.1667, 0.6667, 0.1289], ["N", 0.3333, 1.0, 0.1289], ["N", 0.1667, 0.1667, 0.1289], ["N", 0.3333, 0.5, 0.1289], ["N", 0.5, 0.8333, 0.1289], ["N", 0.5, 0.3333, 0.1289], ["N", 0.6667, 0.6667, 0.1289], ["N", 0.8333, 1.0, 0.1289], ["N", 0.6667, 0.1667, 0.1289], ["N", 0.8333, 0.5, 0.1289], ["N", 0.0, 0.8333, 0.1289], ["N", 1.0, 0.3333, 0.1289], ["Ga", 0.1667, 0.6667, 0.1721], ["Ga", 0.3333, 1.0, 0.1721], ["Ga", 0.1667, 0.1667, 0.1721], ["Ga", 0.3333, 0.5, 0.1721], ["Ga", 0.5, 0.8333, 0.1721], ["Ga", 0.5, 0.3333, 0.1721], ["Ga", 0.6667, 0.6667, 0.1721], ["Ga", 0.8333, 1.0, 0.1721], ["Ga", 0.6667, 0.1667, 0.1721], ["Ga", 0.8333, 0.5, 0.1721], ["Ga", 0.0, 0.8333, 0.1721], ["Ga", 1.0, 0.3333, 0.1721], ["N", 0.0, 0.5, 0.1863], ["N", 0.1667, 0.8333, 0.1863], ["N", 0.0, 0.0, 0.1863], ["N", 0.1667, 0.3333, 0.1863], ["N", 0.3333, 0.6667, 0.1863], ["N", 0.3333, 0.1667, 0.1863], ["N", 0.5, 0.5, 0.1863], ["N", 0.6667, 0.8333, 0.1863], ["N", 0.5, 0.0, 0.1863], ["N", 0.6667, 0.3333, 0.1863], ["N", 0.8333, 0.6667, 0.1863], ["N", 0.8333, 0.1667, 0.1863], ["Ga", 0.0, 0.5, 0.2295], ["Ga", 0.1667, 0.8333, 0.2295], ["Ga", 0.0, 0.0, 0.2295], ["Ga", 0.1667, 0.3333, 0.2295], ["Ga", 0.3333, 0.6667, 0.2295], ["Ga", 0.3333, 0.1667, 0.2295], ["Ga", 0.5, 0.5, 0.2295], ["Ga", 0.6667, 0.8333, 0.2295], ["Ga", 0.5, 0.0, 0.2295], ["Ga", 0.6667, 0.3333, 0.2295], ["Ga", 0.8333, 0.6667, 0.2295], ["Ga", 0.8333, 0.1667, 0.2295], ["N", 0.1667, 0.6667, 0.2437], ["N", 0.3333, 1.0, 0.2437], ["N", 0.1667, 0.1667, 0.2437], ["N", 0.3333, 0.5, 0.2437], ["N", 0.5, 0.8333, 0.2437], ["N", 0.5, 0.3333, 0.2437], ["N", 0.6667, 0.6667, 0.2437], ["N", 0.8333, 1.0, 0.2437], ["N", 0.6667, 0.1667, 0.2437], ["N", 0.8333, 0.5, 0.2437], ["N", 0.0, 0.8333, 0.2437], ["N", 1.0, 0.3333, 0.2437], ["H", 0.3333, 1.0, 0.2662], ["H", 0.1667, 0.1667, 0.2662], ["H", 0.3333, 0.5, 0.2662], ["H", 0.5, 0.8333, 0.2662], ["H", 0.6667, 0.6667, 0.2662], ["H", 0.6667, 0.1667, 0.2662], ["H", 0.8333, 0.5, 0.2662], ["H", 0.0, 0.8333, 0.2662], ["H", 1.0, 0.3333, 0.2662], ["O", 0.3224, 0.8099, 0.7084], ["O", 0.9559, 0.8414, 0.8112], ["O", 0.6791, 0.6386, 0.7117], ["O", 0.2025, 0.8211, 0.7744], ["Al", 0.8503, 0.8506, 0.9388], ["O", 0.0137, 0.6729, 0.7153], ["O", 0.3086, 0.0571, 0.8181], ["O", 0.3092, 0.3391, 0.7134], ["O", 0.9923, 0.0812, 0.8326], ["O", 0.3517, 0.4874, 0.9113], ["O", 0.8724, 0.7092, 0.9599], ["Zr", 0.9534, 0.8564, 0.8634], ["Al", 0.0364, 0.6505, 0.8904], ["O", 0.9869, 0.3184, 0.9229], ["Al", 0.9246, 0.2052, 0.8336], ["O", 0.5129, 0.724, 0.7071], ["Al", 0.8402, 0.3103, 0.9449], ["Zr", 0.1315, 0.6505, 0.6885], ["O", 0.5708, 0.0848, 0.7888], ["Al", 0.5356, 0.1766, 0.9387], ["O", 0.7154, 0.8232, 0.7935], ["Al", 0.6104, 0.6735, 0.6803], ["O", 0.9774, 0.6874, 0.8547], ["O", 0.0374, 0.5092, 0.8724], ["Al", 0.6056, 0.6718, 0.8764], ["O", 0.4931, 0.2334, 0.7151], ["O", 0.5379, 0.1434, 0.8607], ["O", 0.0157, 0.155, 0.7134], ["O", 0.8806, 0.5746, 0.9133], ["O", 0.1966, 0.321, 0.7704], ["O", 0.1088, 0.8104, 0.6612], ["O", 0.8313, 0.155, 0.962], ["O", 0.0067, 0.0126, 0.6588], ["O", 0.8505, 0.0256, 0.916], ["O", 0.3323, 0.6904, 0.8879], ["O", 0.6827, 0.3003, 0.9624], ["O", 0.9247, 0.3189, 0.7565], ["Al", 0.4781, 0.6212, 0.9362], ["Zr", 0.1725, 0.976, 0.7853], ["Zr", 0.3239, 0.8105, 0.9242], ["O", 0.1888, 0.8233, 0.8907], ["Al", 0.6849, 0.0041, 0.9394], ["O", 0.1239, 0.6158, 0.9218], ["O", 0.9461, 0.86, 0.7107], ["Al", 0.7061, 0.4798, 0.9011], ["O", 0.2152, 0.5678, 0.7451], ["O", 0.5315, 0.0077, 0.958], ["O", 0.7071, 0.1864, 0.721], ["O", 0.1798, 0.3045, 0.6594], ["Al", 0.4858, 0.0876, 0.8214], ["Zr", 0.3487, 0.3106, 0.9291], ["O", 0.383, 0.6937, 0.9546], ["O", 0.9906, 0.0084, 0.9574], ["O", 0.0043, 0.0082, 0.7693], ["O", 0.1726, 0.2892, 0.9581], ["Zr", 0.6286, 0.7375, 0.7467], ["Al", 0.8715, 0.3967, 0.7829], ["Al", 0.4566, 0.8172, 0.682], ["Al", 0.9926, 0.6434, 0.9464], ["Al", 0.3498, 0.4172, 0.7891], ["Al", 0.9758, 0.8478, 0.6737], ["Al", 0.5965, 0.3991, 0.7926], ["O", 0.6294, 0.6885, 0.9144], ["O", 0.7022, 0.1933, 0.9178], ["O", 0.3812, 0.1813, 0.9583], ["Al", 0.364, 0.2527, 0.7378], ["O", 0.3699, 0.202, 0.6618], ["O", 0.5542, 0.3416, 0.9184], ["O", 0.8798, 0.1922, 0.6614], ["O", 0.6079, 0.8118, 0.659], ["Al", 0.8437, 0.6503, 0.722], ["O", 0.4861, 0.9991, 0.6653], ["O", 0.0844, 0.3206, 0.858], ["O", 0.5062, 0.6835, 0.845], ["O", 0.1569, 0.2255, 0.9046], ["O", 0.9299, 0.5723, 0.7939], ["Al", 0.3753, 0.7398, 0.8505], ["Al", 0.949, 0.9922, 0.7328], ["Al", 0.7422, 0.9743, 0.8843], ["O", 0.7041, 0.3616, 0.7696], ["O", 0.3291, 0.3599, 0.8251], ["Al", 0.659, 0.3095, 0.7327], ["O", 0.1634, 0.7952, 0.9581], ["Zr", 0.6995, 0.063, 0.7634], ["O", 0.6985, 0.858, 0.9588], ["O", 0.2407, 0.6383, 0.8247], ["O", 0.589, 0.9217, 0.9051], ["O", 0.9218, 0.356, 0.8171], ["Al", 0.7, 0.2074, 0.8792], ["O", 0.0514, 0.4312, 0.6992], ["O", 0.7873, 0.1273, 0.8618], ["O", 0.6172, 0.5192, 0.8712], ["O", 0.4687, 0.6003, 0.7816], ["O", 0.1444, 0.0168, 0.8646], ["O", 0.9272, 0.8326, 0.9051], ["Zr", 0.1074, 0.3596, 0.7385], ["O", 0.3125, 0.6914, 0.6595], ["Zr", 0.1504, 0.449, 0.8989], ["O", 0.4019, 0.0306, 0.9138], ["Al", 0.0141, 0.166, 0.9351], ["O", 0.4601, 0.3638, 0.768], ["Al", 0.8913, 0.9701, 0.8009], ["O", 0.6746, 0.5709, 0.8086], ["O", 0.7289, 0.3764, 0.8732], ["Al", 0.018, 0.1666, 0.675], ["Zr", 0.8488, 0.3427, 0.6878], ["O", 0.5277, 0.8594, 0.7579], ["O", 0.9503, 0.4799, 0.9633], ["O", 0.771, 0.9413, 0.7383], ["O", 0.4731, 0.4883, 0.9592], ["Al", 0.5867, 0.6752, 0.8117], ["Al", 0.8493, 0.6777, 0.7939], ["O", 0.8036, 0.687, 0.7576], ["Zr", 0.3196, 0.7669, 0.7522], ["O", 0.6605, 0.2883, 0.6614], ["Al", 0.5525, 0.3308, 0.8591], ["O", 0.4874, 0.5051, 0.6615], ["O", 0.7539, 0.8414, 0.8635], ["Zr", 0.045, 0.5644, 0.8311], ["O", 0.3769, 0.2393, 0.8751], ["O", 0.5555, 0.2887, 0.8213], ["O", 0.8094, 0.7162, 0.6593], ["O", 0.9625, 0.5109, 0.6585], ["O", 0.831, 0.0977, 0.7974], ["O", 0.2619, 0.0864, 0.7504], ["Al", 0.4982, 0.1639, 0.6788], ["O", 0.4064, 0.9096, 0.8426], ["Al", 0.3444, 0.345, 0.6763], ["Zr", 0.1971, 0.222, 0.8555], ["Zr", 0.3245, 0.0111, 0.8729], ["O", 0.7797, 0.4564, 0.7128]]}, "definitions": "The barrier for holes is the channel's valence edge less the insulator's, and that for electrons is the insulator's conduction edge less the channel's. By our own rule, the glass's valence edge passes over one filled level for every 20 anions, which in oxides usually puts it 0.2 to 0.7 eV under the highest, and with nitrogen can put it further. Its conduction edge passes over up to as many empty levels that are spread over fewer than ten atoms.", "notes_on_the_results": {"known_limit": "Against 12 measured cases on GaN and SiC, ten of this method's conduction edges were within about 0.8 eV, as often high as low. MgO's was about 3 eV too low, and that of an oxide of Al and Ti 1.5 eV too high. So a change in the barrier for electrons between insulators was no better than predicting none. "}, "run_times": ["r²SCAN and HSE06 on the channel's crystal (4 atoms): 11 s on 16 vCPUs (Intel Xeon).", "melt, quench and vibrations of the glass with PET-MAD, 6 runs (114 atoms): 2,028 to 2,134 s each on 4 vCPUs (AMD EPYC).", "r²SCAN relaxation of the glass in the DFT code, 6 runs (114 atoms): 77 to 222 s each on 16 vCPUs (AMD EPYC, Intel Xeon).", "levels of the glass in the DFT code, once with HSE06 and twice with dielectric-dependent PBE0, 6 runs (114 atoms): 200 to 488 s each on 16 vCPUs (AMD EPYC, Intel Xeon).", "melt and quench of the insulator on the channel with PET-MAD, 10 runs (299 atoms): 721 to 2,574 s each on 16 vCPUs (AMD EPYC, Intel Xeon).", "r²SCAN relaxation of the stack in the DFT code, 10 runs (389 atoms): 317 to 561 s each on 16 vCPUs (AMD EPYC, Intel Xeon)."]}